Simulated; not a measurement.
{"formula": "KNaThF6", "space_group": "P-3", "property": "infrared spectrum", "method": {"name": "r²SCAN, from the harmonic vibrations at Γ and the Born charges", "program": "dft", "known_error": "In our tests of r²SCAN on 200 measured infrared and Raman lines of 41 crystals, half of the frequencies were within 1.6% and nine in ten within 7%, soft ones worst, but no intensity was compared with a measurement."}, "notes": ["By symmetry, the optical modes are 9Ag + 9Eg, seen in Raman spectra alone; and 8Au + 8Eu, seen in infrared spectra alone.", "Only a few kinds of bond are examined in naming a mode's motion, so it may also stretch others.", "The lines are at their harmonic, transverse frequencies. Stability away from Γ wasn't calculated. Intensities are areas, averaged over directions and for a mole of the formula as it's written. A relative one has the largest as 100, and is null where symmetry forbids the line. Brackets give the direction of the field that is absorbed. Only the main shares of the kinetic energy are given.", "The values leave out spin–orbit coupling.", "The remaining notes are on the crystal's structure and ground state.", "The gap of a halide in r²SCAN is typically 25 to 35% too narrow, by our tests.", "With spin–orbit coupling a gap in r²SCAN is usually too narrow, so it needn't be nearer the real one than the gap without."], "values": {"infrared_active_lines": 16, "strongest_line_cm-1": 199, "its_intensity_km_per_mol": 635, "total_intensity_km_per_mol": 2134, "highest_polar_longitudinal_frequency_cm-1": 482, "lines": [{"frequency_cm-1": 85, "symmetry": "Au (∥ c)", "relative_intensity": 2, "raman_active": false, "kinetic_energy": "Na 85%"}, {"frequency_cm-1": 103, "symmetry": "Eg", "relative_intensity": null, "raman_active": true, "kinetic_energy": "Th 38%, F 31%, K 21%"}, {"frequency_cm-1": 103, "symmetry": "Ag", "relative_intensity": null, "raman_active": true, "kinetic_energy": "Th 67%, K 19%"}, {"frequency_cm-1": 114, "symmetry": "Eu (⊥ c)", "relative_intensity": 1, "raman_active": false, "kinetic_energy": "K 66%, Th 17%"}, {"frequency_cm-1": 120, "symmetry": "Eg", "relative_intensity": null, "raman_active": true, "kinetic_energy": "F 87%"}, {"frequency_cm-1": 129, "symmetry": "Ag", "relative_intensity": null, "raman_active": true, "kinetic_energy": "Na 87%"}, {"frequency_cm-1": 141, "symmetry": "Au (∥ c)", "relative_intensity": 10, "raman_active": false, "kinetic_energy": "F 62%, K 34%"}, {"frequency_cm-1": 144, "symmetry": "Eg", "relative_intensity": null, "raman_active": true, "kinetic_energy": "K 66%, F 16%"}, {"frequency_cm-1": 150, "symmetry": "Eu (⊥ c)", "relative_intensity": 0, "raman_active": false, "kinetic_energy": "F 61%, Na 24%, K 16%"}, {"frequency_cm-1": 154, "symmetry": "Ag", "relative_intensity": null, "raman_active": true, "kinetic_energy": "K 79%"}, {"frequency_cm-1": 159, "symmetry": "Au (∥ c)", "relative_intensity": 6, "raman_active": false, "kinetic_energy": "K 54%, F 37%"}, {"frequency_cm-1": 163, "symmetry": "Eg", "relative_intensity": null, "raman_active": true, "kinetic_energy": "F 37%, Th 34%, Na 21%"}, {"frequency_cm-1": 178, "symmetry": "Ag", "relative_intensity": null, "raman_active": true, "kinetic_energy": "F 94%"}, {"frequency_cm-1": 181, "symmetry": "Eu (⊥ c)", "relative_intensity": 29, "raman_active": false, "kinetic_energy": "F 82%"}, {"frequency_cm-1": 199, "symmetry": "Eu (⊥ c)", "relative_intensity": 100, "raman_active": false, "kinetic_energy": "F 80%"}, {"frequency_cm-1": 201, "symmetry": "Eg", "relative_intensity": null, "raman_active": true, "kinetic_energy": "F 83%"}, {"frequency_cm-1": 202, "symmetry": "Au (∥ c)", "relative_intensity": 0, "raman_active": false, "kinetic_energy": "F 100%"}, {"frequency_cm-1": 239, "symmetry": "Ag", "relative_intensity": null, "raman_active": true, "kinetic_energy": "F 99%"}, {"frequency_cm-1": 241, "symmetry": "Au (∥ c)", "relative_intensity": 38, "raman_active": false, "kinetic_energy": "F 79%, Th 16%"}, {"frequency_cm-1": 249, "symmetry": "Eg", "relative_intensity": null, "raman_active": true, "kinetic_energy": "F 54%, Na 45%", "motion": "stretches Na–F"}, {"frequency_cm-1": 251, "symmetry": "Eu (⊥ c)", "relative_intensity": 11, "raman_active": false, "kinetic_energy": "Na 50%, F 45%", "motion": "stretches Na–F"}, {"frequency_cm-1": 272, "symmetry": "Ag", "relative_intensity": null, "raman_active": true, "kinetic_energy": "F 90%", "motion": "stretches Th–F"}, {"frequency_cm-1": 280, "symmetry": "Eu (⊥ c)", "relative_intensity": 18, "raman_active": false, "kinetic_energy": "F 95%"}, {"frequency_cm-1": 285, "symmetry": "Ag", "relative_intensity": null, "raman_active": true, "kinetic_energy": "F 99%", "motion": "stretches Th–F"}, {"frequency_cm-1": 285, "symmetry": "Au (∥ c)", "relative_intensity": 4, "raman_active": false, "kinetic_energy": "F 98%", "motion": "stretches Th–F"}, {"frequency_cm-1": 306, "symmetry": "Eu (⊥ c)", "relative_intensity": 25, "raman_active": false, "kinetic_energy": "F 99%", "motion": "stretches Th–F"}, {"frequency_cm-1": 319, "symmetry": "Eg", "relative_intensity": null, "raman_active": true, "kinetic_energy": "F 97%", "motion": "stretches Th–F"}, {"frequency_cm-1": 330, "symmetry": "Eg", "relative_intensity": null, "raman_active": true, "kinetic_energy": "F 95%", "motion": "stretches Th–F"}, {"frequency_cm-1": 346, "symmetry": "Ag", "relative_intensity": null, "raman_active": true, "kinetic_energy": "F 94%", "motion": "stretches Th–F and Na–F"}, {"frequency_cm-1": 349, "symmetry": "Eu (⊥ c)", "relative_intensity": 46, "raman_active": false, "kinetic_energy": "F 96%", "motion": "stretches Th–F"}, {"frequency_cm-1": 355, "symmetry": "Eg", "relative_intensity": null, "raman_active": true, "kinetic_energy": "F 99%", "motion": "stretches Th–F"}, {"frequency_cm-1": 359, "symmetry": "Au (∥ c)", "relative_intensity": 44, "raman_active": false, "kinetic_energy": "F 86%", "motion": "stretches Th–F"}, {"frequency_cm-1": 461, "symmetry": "Ag", "relative_intensity": null, "raman_active": true, "kinetic_energy": "F 93%", "motion": "stretches Th–F"}, {"frequency_cm-1": 480, "symmetry": "Au (∥ c)", "relative_intensity": 0, "raman_active": false, "kinetic_energy": "F 100%", "motion": "stretches Th–F"}]}, "structure": {"cell": {"a": 6.288, "c": 7.864}, "sites": [["K", "2d", "1/3", "2/3", 0.1096], ["Na", "2c", 0, 0, 0.2657], ["Th", "2d", "1/3", "2/3", 0.6234], ["F", "6g", 0.0774, 0.3875, 0.4011], ["F", "6g", 0.1052, 0.381, 0.8247]], "relaxed_in": "r²SCAN", "starting_structure": "a measured one from the Crystallography Open Database"}, "ground_state": {"method": "r²SCAN", "program": "dft", "energy_above_hull_meV_per_atom": 0, "magnetic_order": "none"}, "notes_on_the_results": {"notes": ["The Born charges, as means over directions and each element's atoms, are 1.20 for K, 1.11 for Na, 4.90 for Th and −1.20 for F. A line's dipole needn't follow from the mean Born charges, since their principal values run from −1.98 to −0.70 for F."]}, "run_times": {"this_property": ["r²SCAN DFPT Γ-point phonons, permittivity and Born charges with their ground state (18 atoms, 36 k-points, further k-points of its own for the field's response): 30 s on 16 vCPUs (AMD EPYC)."]}}